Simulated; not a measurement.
{"material": "amorphous SiO₂/largely crystalline HfO₂ with an oxide layer of 50% Sc and 50% V", "family": "dipole layers between amorphous silica and largely crystalline hafnia", "design": {"dopant": "Sc", "codopant": "V", "share": 50}, "added_cations_1e14_per_cm2": {"Sc": 3.63, "V": 3.63}, "method": "Learned potentials made this structure. NEP89 quenched the two films, and PET-MAD relaxed them, and then, with every mass set to 25 u, melted the middle of the stack at 5000 K, held it at 3200 K for 4.5 ps, cooled it to 1400 K in 9 ps and then to 100 K, and relaxed it. r²SCAN at 500 eV (PAW, Γ point, dipole correction) then relaxed it for up to 12 steps, towards 0.12 eV/Å. Atoms tagged 0 stayed where the potentials put them, and those tagged 2 moved as one body. The undoped stacks' and crystalline oxides' values were calculated beforehand in the DFT code, with the same PAW files. A threshold shift is the vacuum step of a blank, which is the same stack with a layer of HfO₂, less this stack's.", "check_against_measurements": "This method missed its check: for six elements, differences between mean shifts were 0.32 V off, where 0.25 was allowed and predicting no change gives 0.44. That supports a large change's direction, and not its size. The other quantities are unchecked. Measured with Sc alone, in other stacks: −0.05 V for a whole film of its oxide, with fixed charge taken out (Adachi et al., ECS Transactions 11(4), 157, 2007). No measured shift was compared for V.", "limits": "There is no silicon channel, gate metal or fixed charge, and the layer was put at the interface by hand. The potentials have no explicit long-range electrostatics. PET-MAD's energies favour large dipoles more than r²SCAN's do, so it probably exaggerates differences between layers. The slab's free faces can set its gap. The melt's height is fixed by an assumed volume for each oxide, which the added thickness mostly repeats.", "note": "This is one small glass. Its step scatters from glass to glass by 0.6 to 1.2 V, depending on the layer, so only the mean of many is a prediction. A state's shares are as the DFT code divides it among the atoms, and another division would give other shares.", "zero_of_the_shifts": "The blank only adds HfO₂ to HfO₂, which should shift nothing, yet its vacuum step lies 0.26 ± 0.05 V from that of the stack with no layer, for an unknown cause. So the zero of these shifts is unsure by about that much, and those from the blank were mostly more negative than the measured ones. This layer's mean shift is negative from the blank and positive from the stack with no layer, so the calculation doesn't show which way it moves a threshold.", "threshold_shift_of_all_cells_V": {"mean": -0.174, "standard_error": 0.071, "cells": 126, "mean_from_the_stack_with_no_layer": 0.092}, "r2SCAN": {"vacuum_step_hafnia_less_silica_eV": -2.006, "slab_gap_eV": 2.521, "highest_filled_state_shares": {"O": 0.95, "Si": 0.0, "Hf": 0.05, "Sc": 0.0, "V": 0.0}, "lowest_empty_state_shares": {"O": 0.26, "Si": 0.0, "Hf": 0.04, "Sc": 0.01, "V": 0.68}, "threshold_shift_V": 0.331, "largest_force_left_eV_per_angstrom": 0.099, "dopants": {"Sc": {"effective_coordination_number": 4.74, "oxygen_bond_angstrom": 2.059, "share_of_its_oxygens_on_Si": 0.26, "share_of_its_oxygens_on_Hf": 0.74}, "V": {"effective_coordination_number": 3.83, "oxygen_bond_angstrom": 1.708, "share_of_its_oxygens_on_Si": 0.25, "share_of_its_oxygens_on_Hf": 0.56}}, "Si_O_Si_bridges": 42, "oxygens_on_one_Si": 12, "O_O_bonds": 0}, "structure_from_the_learned_potentials": {"cell_angstrom": [10.5, 10.5, 30.0], "elements": "O O O Si O O O Si Si Si O O O O Si O O O O O O O O O O Si Si O O O Si Si O Si O O Si O O O Si Si Si O Si O O Si O O O O O O O O Si O Si O O Si Si O Si O Si Si O Si O O O Hf O O Hf O O Hf O O O Hf O O Hf Hf Hf O O Hf Hf O O O Hf Hf O O O O O O O Hf O Hf Hf Hf O O O O O O O Hf O O Hf O O Hf O Hf O O O Hf Hf O Hf O O O O O O O O Hf Hf O O Sc O Sc V O O O V O O O O V V O O O O O Sc Sc O O", "tags": "100111011010110110000010100110101110001000001010011100100010110000110111221221111112122221112211212222122111121212221111221121111111212112222121111111111111111111111111", "positions_angstrom": [[7.383, 0.913, 12.232], [8.244, 7.063, 5.46], [1.873, 1.411, 7.279], [2.401, 6.758, 12.103], [10.225, 5.858, 17.403], [2.414, 6.318, 10.502], [1.326, 9.439, 7.548], [6.776, 6.365, 10.943], [10.131, 2.876, 9.837], [7.905, 9.722, 8.755], [7.837, 3.355, 12.355], [9.821, 8.393, 6.738], [9.078, 7.986, 14.768], [4.267, 6.233, 16.003], [4.308, 3.884, 6.668], [1.553, 3.132, 12.842], [5.846, 3.086, 10.452], [9.495, 9.501, 9.085], [7.973, 9.884, 5.544], [5.726, 4.216, 5.945], [7.394, 2.097, 5.812], [3.8, 10.243, 7.773], [9.338, 3.383, 15.958], [7.485, 3.846, 7.861], [7.237, 5.825, 9.487], [7.238, 3.66, 6.249], [0.405, 1.994, 7.028], [1.126, 3.293, 10.208], [6.071, 5.222, 11.866], [1.698, 5.361, 8.015], [4.913, 8.538, 11.673], [2.68, 9.256, 8.396], [3.489, 3.878, 10.848], [2.732, 10.366, 11.223], [9.501, 1.87, 10.92], [7.784, 0.582, 7.874], [1.443, 4.853, 6.484], [3.001, 4.612, 5.974], [5.322, 3.033, 13.184], [8.394, 4.509, 5.47], [8.338, 4.94, 8.719], [3.43, 1.327, 7.669], [1.965, 6.646, 8.954], [0.536, 7.417, 9.011], [7.407, 9.845, 11.827], [4.382, 4.26, 8.272], [9.295, 4.247, 9.792], [0.031, 8.687, 8.141], [7.431, 8.528, 7.717], [2.158, 9.755, 9.851], [2.636, 1.48, 11.427], [6.188, 9.052, 12.564], [0.649, 3.451, 6.392], [0.347, 5.81, 5.681], [7.214, 9.746, 10.207], [4.195, 2.248, 6.581], [9.213, 5.822, 5.996], [9.158, 5.789, 7.623], [6.25, 3.624, 11.977], [9.852, 1.128, 6.148], [4.304, 9.955, 11.144], [2.203, 3.057, 11.374], [8.248, 0.815, 6.321], [3.086, 7.684, 8.335], [8.273, 8.459, 6.301], [10.147, 2.132, 8.424], [1.304, 9.008, 15.779], [4.44, 3.319, 9.642], [3.798, 1.894, 9.141], [8.644, 1.945, 12.293], [1.748, 10.032, 12.452], [5.597, 7.471, 10.66], [9.196, 1.054, 22.264], [5.273, 9.891, 22.965], [5.343, 9.402, 20.84], [3.999, 2.748, 24.163], [5.472, 6.212, 22.652], [5.331, 8.158, 18.555], [9.564, 7.92, 21.9], [3.466, 4.789, 20.079], [5.492, 0.761, 18.615], [7.01, 2.818, 17.263], [2.869, 5.746, 13.362], [2.892, 7.774, 23.909], [7.983, 9.232, 20.471], [1.104, 4.424, 22.47], [5.366, 2.678, 22.622], [7.826, 1.012, 23.801], [0.435, 6.42, 22.452], [3.387, 1.104, 14.137], [8.297, 0.616, 18.738], [1.493, 1.208, 13.545], [2.652, 4.427, 23.772], [3.453, 9.729, 24.358], [8.976, 3.755, 21.967], [7.353, 6.675, 21.639], [0.034, 2.622, 22.729], [2.603, 1.283, 20.338], [6.072, 8.16, 23.454], [6.921, 5.999, 24.15], [3.859, 4.331, 22.127], [6.387, 4.397, 22.246], [1.881, 4.959, 15.816], [8.786, 9.532, 23.763], [1.198, 8.369, 23.0], [0.996, 6.34, 19.114], [4.791, 4.597, 18.437], [9.785, 9.712, 18.471], [8.533, 7.372, 20.05], [8.047, 7.633, 23.324], [7.32, 6.0, 19.051], [9.195, 2.681, 24.282], [9.82, 5.765, 20.462], [1.521, 2.757, 24.335], [1.623, 6.183, 24.214], [1.176, 0.765, 22.794], [10.341, 10.458, 20.295], [6.493, 9.726, 19.222], [7.088, 6.37, 16.403], [4.814, 6.221, 20.549], [10.284, 9.862, 22.201], [3.926, 7.801, 22.251], [2.979, 1.709, 18.275], [5.659, 6.325, 17.744], [6.21, 0.068, 24.54], [8.869, 7.144, 16.564], [2.689, 9.84, 20.155], [0.824, 2.259, 20.718], [1.766, 4.468, 18.807], [3.784, 8.106, 20.159], [5.101, 2.562, 18.044], [8.818, 9.406, 12.514], [7.958, 4.325, 23.648], [10.389, 8.031, 19.369], [6.49, 0.95, 22.236], [2.0, 6.367, 20.942], [1.459, 2.13, 15.886], [6.72, 2.764, 24.131], [9.351, 6.057, 23.66], [3.876, 0.952, 22.287], [4.077, 6.04, 24.171], [9.201, 1.833, 20.048], [2.752, 1.148, 23.933], [8.162, 8.436, 17.992], [8.759, 0.722, 16.189], [7.768, 4.638, 20.517], [0.131, 8.658, 16.85], [9.516, 7.532, 12.782], [2.005, 1.009, 17.02], [0.608, 10.071, 14.741], [9.696, 1.451, 13.455], [0.888, 7.173, 12.422], [8.593, 2.291, 16.964], [2.849, 7.028, 18.678], [4.091, 2.752, 20.194], [1.953, 7.658, 15.201], [7.465, 2.802, 20.07], [4.875, 1.917, 14.536], [2.838, 6.112, 15.107], [9.722, 2.839, 18.345], [8.085, 6.873, 11.707], [4.519, 2.587, 16.131], [2.508, 9.924, 16.443], [6.043, 0.849, 14.732], [9.109, 10.212, 14.493], [0.562, 4.003, 17.075], [3.601, 7.857, 12.32], [0.657, 0.624, 17.906]]}, "structure_after_r2SCAN": {"cell_angstrom": [10.5, 10.5, 30.0], "elements": "O O O Si O O O Si Si Si O O O O Si O O O O O O O O O O Si Si O O O Si Si O Si O O Si O O O Si Si Si O Si O O Si O O O O O O O O Si O Si O O Si Si O Si O Si Si O Si O O O Hf O O Hf O O Hf O O O Hf O O Hf Hf Hf O O Hf Hf O O O Hf Hf O O O O O O O Hf O Hf Hf Hf O O O O O O O Hf O O Hf O O Hf O Hf O O O Hf Hf O Hf O O O O O O O O Hf Hf O O Sc O Sc V O O O V O O O O V V O O O O O Sc Sc O O", "tags": "100111011010110110000010100110101110001000001010011100100010110000110111221221111112122221112211212222122111121212221111221121111111212112222121111111111111111111111111", "positions_angstrom": [[7.352, 0.92, 12.211], [8.244, 7.063, 5.46], [1.873, 1.411, 7.279], [2.386, 6.781, 12.03], [9.955, 5.835, 17.153], [2.433, 6.289, 10.47], [1.326, 9.439, 7.548], [6.749, 6.37, 10.9], [10.128, 2.881, 9.83], [7.905, 9.722, 8.755], [7.815, 3.362, 12.349], [9.821, 8.393, 6.738], [8.956, 8.01, 14.612], [4.109, 6.212, 15.792], [4.308, 3.884, 6.668], [1.539, 3.146, 12.815], [5.851, 3.091, 10.446], [9.495, 9.501, 9.085], [7.973, 9.884, 5.544], [5.726, 4.216, 5.945], [7.394, 2.097, 5.812], [3.8, 10.243, 7.773], [9.3, 3.27, 15.69], [7.485, 3.846, 7.861], [7.214, 5.819, 9.458], [7.238, 3.66, 6.249], [0.405, 1.994, 7.028], [1.128, 3.291, 10.191], [6.062, 5.243, 11.85], [1.698, 5.361, 8.015], [4.915, 8.537, 11.659], [2.68, 9.256, 8.396], [3.495, 3.877, 10.841], [2.747, 10.372, 11.222], [9.484, 1.88, 10.908], [7.784, 0.582, 7.874], [1.443, 4.853, 6.484], [3.001, 4.612, 5.974], [5.304, 3.056, 13.17], [8.394, 4.509, 5.47], [8.338, 4.94, 8.719], [3.43, 1.327, 7.669], [1.965, 6.646, 8.954], [0.536, 7.417, 9.011], [7.382, 9.861, 11.785], [4.382, 4.26, 8.272], [9.298, 4.258, 9.794], [0.031, 8.687, 8.141], [7.431, 8.528, 7.717], [2.172, 9.754, 9.856], [2.634, 1.485, 11.423], [6.197, 9.042, 12.55], [0.649, 3.451, 6.392], [0.347, 5.81, 5.681], [7.174, 9.755, 10.179], [4.195, 2.248, 6.581], [9.213, 5.822, 5.996], [9.158, 5.789, 7.623], [6.232, 3.643, 11.97], [9.852, 1.128, 6.148], [4.317, 9.959, 11.147], [2.203, 3.062, 11.355], [8.248, 0.815, 6.321], [3.086, 7.684, 8.335], [8.273, 8.459, 6.301], [10.147, 2.132, 8.424], [1.215, 8.986, 15.677], [4.444, 3.318, 9.636], [3.798, 1.894, 9.141], [8.616, 1.954, 12.27], [1.796, 10.021, 12.461], [5.58, 7.481, 10.626], [8.807, 1.122, 21.953], [4.884, 9.959, 22.654], [4.936, 9.474, 20.534], [3.61, 2.816, 23.851], [5.083, 6.279, 22.341], [5.016, 8.187, 18.262], [9.199, 7.994, 21.618], [3.181, 4.828, 19.775], [5.146, 0.76, 18.347], [6.961, 2.82, 16.917], [2.786, 5.695, 13.236], [2.503, 7.842, 23.598], [7.515, 9.26, 20.353], [0.715, 4.492, 22.158], [4.977, 2.746, 22.311], [7.437, 1.079, 23.489], [0.046, 6.488, 22.141], [3.406, 1.129, 14.166], [7.9, 0.664, 18.555], [1.522, 1.232, 13.526], [2.263, 4.495, 23.461], [3.064, 9.797, 24.046], [8.514, 3.694, 21.557], [7.012, 6.68, 21.342], [-0.355, 2.69, 22.418], [2.266, 1.357, 20.033], [5.683, 8.228, 23.143], [6.532, 6.067, 23.838], [3.47, 4.399, 21.816], [5.998, 4.465, 21.934], [1.714, 4.919, 15.65], [8.397, 9.6, 23.452], [0.809, 8.437, 22.688], [0.67, 6.439, 18.858], [4.566, 4.667, 18.221], [9.52, 9.871, 18.114], [8.224, 7.503, 19.779], [7.658, 7.701, 23.013], [7.086, 6.1, 18.731], [8.806, 2.749, 23.971], [9.473, 5.856, 20.218], [1.132, 2.825, 24.023], [1.234, 6.251, 23.902], [0.787, 0.833, 22.483], [9.89, 10.558, 19.994], [6.163, 9.747, 18.945], [6.857, 6.446, 16.126], [4.484, 6.304, 20.264], [9.895, 9.929, 21.89], [3.537, 7.869, 21.94], [2.821, 1.862, 18.063], [5.412, 6.384, 17.459], [5.821, 0.136, 24.229], [8.623, 7.177, 16.374], [2.313, 9.925, 19.888], [0.464, 2.312, 20.448], [1.473, 4.53, 18.596], [3.427, 8.182, 19.857], [5.2, 2.657, 18.058], [8.833, 9.446, 12.397], [7.569, 4.393, 23.336], [10.056, 8.134, 19.084], [6.1, 1.018, 21.924], [1.654, 6.465, 20.667], [1.355, 2.061, 15.682], [6.331, 2.832, 23.819], [8.962, 6.125, 23.349], [3.487, 1.02, 21.975], [3.688, 6.107, 23.86], [8.728, 1.914, 19.84], [2.363, 1.216, 23.622], [7.886, 8.537, 17.758], [8.836, 0.531, 16.223], [7.339, 4.779, 20.217], [-0.011, 8.647, 16.681], [9.507, 7.575, 12.66], [1.936, 1.01, 16.869], [0.56, 10.05, 14.625], [9.649, 1.458, 13.438], [0.881, 7.214, 12.325], [8.509, 2.243, 16.721], [2.492, 7.12, 18.374], [3.899, 2.806, 20.018], [1.823, 7.628, 15.06], [6.887, 2.966, 19.534], [4.9, 1.96, 14.551], [2.667, 6.081, 14.946], [9.45, 2.83, 18.155], [8.062, 6.905, 11.635], [4.571, 2.699, 16.085], [2.415, 9.872, 16.387], [6.105, 0.917, 14.767], [9.082, 10.197, 14.384], [0.382, 4.022, 16.89], [3.612, 7.835, 12.306], [0.599, 0.673, 17.81]]}, "run_times": ["melt and quench of 2 cells with the learned potential PET-MAD, 64 runs (168 atoms): 1,994 to 5,073 s each on 4 vCPUs (AMD EPYC, Intel Xeon).", "r²SCAN relaxation, 128 runs (168 atoms): 128 to 999 s each on 16 vCPUs (AMD EPYC, Intel Xeon).", "HSE06 single point, 4 runs (168 atoms): 721 to 1,553 s each on 16 vCPUs (AMD EPYC, Intel Xeon)."]}